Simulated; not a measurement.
{"material": "amorphous SiO₂/largely crystalline HfO₂ with an oxide layer of 75% Eu and 25% U", "family": "dipole layers between amorphous silica and largely crystalline hafnia", "design": {"dopant": "Eu", "codopant": "U", "share": 25}, "added_cations_1e14_per_cm2": {"Eu": 5.44, "U": 1.81}, "method": "Learned potentials made this structure. NEP89 quenched the two films, and PET-MAD relaxed them, and then, with every mass set to 25 u, melted the middle of the stack at 5000 K, held it at 3200 K for 4.5 ps, cooled it to 1400 K in 9 ps and then to 100 K, and relaxed it. r²SCAN in VASP at 420 eV (PAW, Γ point, dipole correction) then relaxed it for up to 12 steps, towards 0.12 eV/Å. Atoms tagged 0 stayed where the potentials put them, and those tagged 2 moved as one body. A threshold shift is the vacuum step of a blank, which is the same stack with a layer of HfO₂, less this stack's. The learned potential is poor for open 4f shells, so it melted Y in place of Eu, and only the DFT relaxation tells the two apart. There Eu is trivalent, with its 4f electrons held in the core, so their levels are left out of the gap. Our DFT code has no PAW file of Eu, Gd or Yb with 4f in the core, so VASP calculated these cells. The undoped ones are our DFT code's.", "check_against_measurements": "This method missed its check: for six elements, differences between mean shifts were 0.32 V off, where 0.25 was allowed and predicting no change gives 0.44. That supports a large change's direction, and not its size. The other quantities are unchecked. No measured shift was compared for Eu. No measured shift was compared for U.", "limits": "There is no silicon channel, gate metal or fixed charge, and the layer was put at the interface by hand. The potentials have no explicit long-range electrostatics. PET-MAD's energies favour large dipoles more than r²SCAN's do, so it probably exaggerates differences between layers. The slab's free faces can set its gap. The melt's height is fixed by an assumed volume for each oxide, which the added thickness mostly repeats.", "note": "This is one small glass. Its step scatters from glass to glass by 0.6 to 1.2 V, depending on the layer, so only the mean of many is a prediction. A state's shares are of its weight inside VASP's PAW spheres, and another division would give other shares.", "zero_of_the_shifts": "The blank only adds HfO₂ to HfO₂, which should shift nothing, yet its vacuum step lies 0.26 ± 0.05 V from that of the stack with no layer, for an unknown cause. So the zero of these shifts is unsure by about that much, and those from the blank were mostly more negative than the measured ones.", "threshold_shift_of_all_cells_V": {"mean": -0.337, "standard_error": 0.071, "cells": 123, "mean_from_the_stack_with_no_layer": -0.099}, "r2SCAN": {"vacuum_step_hafnia_less_silica_eV": -0.358, "slab_gap_eV": 0.469, "highest_filled_state_shares": {"Si": 0.0, "O": 0.85, "Hf": 0.07, "Eu": 0.08, "U": 0.0}, "lowest_empty_state_shares": {"Si": 0.0, "O": 0.03, "Hf": 0.0, "Eu": 0.0, "U": 0.97}, "threshold_shift_V": -1.508, "largest_force_left_eV_per_angstrom": 0.158, "dopants": {"Eu": {"effective_coordination_number": 5.15, "oxygen_bond_angstrom": 2.305, "share_of_its_oxygens_on_Si": 0.43, "share_of_its_oxygens_on_Hf": 0.52}, "U": {"effective_coordination_number": 4.25, "oxygen_bond_angstrom": 2.009, "share_of_its_oxygens_on_Si": 0.5, "share_of_its_oxygens_on_Hf": 0.1}}, "Si_O_Si_bridges": 40, "oxygens_on_one_Si": 16, "O_O_bonds": 0}, "structure_from_the_learned_potentials": {"cell_angstrom": [10.5, 10.5, 30.0], "elements": "Si O O O O Si O Si O O O O O O O O Si O O O O Si Si O Si Si Si Si O O O O O O O O O Si O O O Si Si O O O Si O Si Si Si Si O O Si O O O O O O O Si Si O O Si Si O Si O O O O O O O Hf O O O O O O Hf Hf Hf Hf Hf Hf Hf O O Hf Hf Hf Hf Hf Hf Hf Hf Hf Hf O O O O O Hf O O O Hf O O Hf O O O O O O O O O O O O O Hf O O Hf O O O O O Hf O O O O O O Eu O O Eu U O O O Eu O O O O Eu O U Eu Eu O O O O", "tags": "00000110011001011111111110001000100000011011111001110100100101001111111022111212111212111222212111111221221221112122111222122212221122221112211211111111111111111111111", "positions_angstrom": [[9.438, 1.567, 7.533], [3.667, 6.087, 7.692], [10.252, 8.343, 5.912], [7.912, 2.169, 7.686], [0.241, 3.894, 8.814], [3.578, 7.05, 16.332], [9.71, 0.594, 16.309], [0.986, 3.529, 7.441], [6.335, 0.138, 7.447], [5.495, 9.591, 13.976], [7.293, 7.637, 9.928], [3.45, 8.221, 9.216], [4.907, 9.695, 5.555], [1.752, 10.293, 9.732], [9.073, 8.654, 8.412], [1.439, 1.633, 13.56], [2.128, 5.461, 12.003], [7.699, 0.072, 10.803], [1.24, 5.612, 10.606], [5.661, 7.876, 12.028], [2.136, 7.481, 17.091], [6.211, 6.914, 10.848], [8.499, 10.224, 16.968], [3.761, 5.175, 11.909], [10.359, 5.064, 9.903], [6.342, 1.71, 7.802], [2.511, 9.424, 8.625], [1.383, 8.343, 6.116], [9.462, 8.409, 10.944], [2.467, 2.821, 7.563], [5.47, 8.047, 7.496], [5.261, 2.635, 6.986], [6.888, 5.596, 11.555], [9.355, 0.16, 6.752], [1.267, 4.969, 6.766], [10.402, 2.577, 6.677], [9.43, 6.233, 9.152], [3.481, 10.419, 5.967], [10.253, 1.352, 8.927], [9.104, 8.698, 16.851], [5.162, 6.402, 9.739], [2.72, 5.62, 6.446], [4.859, 9.261, 12.526], [9.33, 4.529, 11.081], [5.96, 1.639, 9.4], [4.904, 7.733, 16.996], [1.971, 2.54, 12.379], [7.583, 8.795, 6.167], [6.082, 9.27, 6.632], [6.292, 0.886, 10.815], [2.418, 8.089, 13.722], [8.872, 7.682, 9.636], [2.229, 6.995, 5.682], [1.444, 2.14, 10.883], [9.071, 9.065, 6.823], [2.196, 9.582, 5.397], [3.622, 2.512, 12.315], [1.453, 8.596, 7.722], [3.56, 4.339, 5.779], [7.627, 3.983, 13.261], [3.37, 10.364, 7.608], [3.432, 5.443, 16.304], [4.518, 7.212, 8.505], [3.714, 2.834, 6.466], [10.215, 0.322, 11.379], [1.55, 4.099, 12.693], [8.955, 9.84, 11.614], [8.329, 5.06, 12.248], [3.265, 8.985, 12.638], [0.651, 0.899, 10.209], [5.132, 10.373, 11.354], [3.457, 1.497, 5.536], [0.274, 9.774, 22.576], [3.778, 2.0, 22.785], [10.152, 3.978, 15.393], [8.313, 0.232, 18.506], [5.682, 10.262, 18.785], [7.277, 0.528, 24.165], [5.41, 3.357, 20.908], [7.273, 9.773, 22.578], [5.034, 3.912, 14.477], [1.986, 5.986, 20.906], [1.977, 3.402, 20.8], [5.525, 6.934, 24.596], [7.094, 4.636, 20.274], [3.776, 0.526, 24.164], [9.161, 2.014, 19.45], [7.259, 9.794, 20.311], [2.089, 7.366, 19.409], [2.025, 8.365, 23.061], [9.026, 3.118, 23.081], [9.024, 4.492, 24.55], [2.026, 1.678, 24.6], [9.177, 7.202, 18.559], [5.525, 8.364, 23.061], [0.072, 9.833, 20.521], [2.025, 2.126, 18.547], [5.347, 1.896, 19.319], [5.445, 7.188, 19.09], [3.722, 4.704, 20.482], [4.082, 9.905, 20.512], [7.274, 5.784, 24.175], [3.774, 5.785, 24.175], [5.634, 8.522, 20.898], [9.024, 6.933, 24.596], [5.524, 9.739, 24.528], [5.516, 5.896, 20.743], [2.023, 4.492, 24.55], [5.526, 3.116, 23.082], [1.926, 3.202, 16.829], [3.628, 6.064, 18.967], [0.518, 0.922, 19.385], [0.275, 5.784, 24.174], [3.736, 8.544, 19.112], [3.773, 4.524, 22.596], [0.276, 0.528, 24.164], [8.897, 0.622, 20.865], [6.314, 5.365, 18.452], [2.007, 0.62, 17.025], [0.274, 4.526, 22.594], [5.525, 4.492, 24.549], [7.276, 4.526, 22.595], [1.975, 8.9, 20.911], [0.275, 2.003, 22.785], [9.028, 9.737, 24.529], [2.024, 6.934, 24.594], [5.739, 0.66, 20.951], [3.775, 7.248, 22.779], [0.274, 7.247, 22.777], [9.025, 8.363, 23.061], [8.835, 5.739, 19.978], [9.124, 3.387, 20.958], [2.027, 3.116, 23.081], [9.026, 1.676, 24.603], [7.275, 7.247, 22.778], [7.277, 2.002, 22.786], [0.167, 3.36, 18.807], [7.261, 2.817, 19.167], [0.309, 4.691, 20.431], [5.528, 1.677, 24.603], [2.026, 9.739, 24.529], [0.614, 5.994, 18.82], [9.01, 8.571, 20.864], [3.77, 9.773, 22.576], [9.019, 6.067, 13.308], [0.832, 9.305, 16.605], [3.548, 7.613, 14.811], [3.391, 1.01, 19.596], [7.345, 8.589, 14.512], [8.386, 5.045, 15.222], [3.857, 3.406, 18.839], [9.422, 6.111, 16.874], [1.864, 6.764, 12.929], [5.113, 4.08, 16.894], [0.313, 8.544, 18.874], [5.16, 1.858, 17.231], [7.339, 8.037, 18.931], [8.551, 9.568, 13.123], [1.084, 5.162, 16.828], [6.288, 2.175, 11.841], [5.237, 3.737, 12.627], [5.02, 10.263, 16.759], [0.731, 1.972, 15.483], [7.108, 10.129, 16.141], [1.296, 8.854, 14.564], [7.024, 6.441, 15.123], [7.304, 3.858, 16.262]]}, "structure_after_r2SCAN": {"cell_angstrom": [10.5, 10.5, 30.0], "elements": "Si O O O O Si O Si O O O O O O O O Si O O O O Si Si O Si Si Si Si O O O O O O O O O Si O O O Si Si O O O Si O Si Si Si Si O O Si O O O O O O O Si Si O O Si Si O Si O O O O O O O Hf O O O O O O Hf Hf Hf Hf Hf Hf Hf O O Hf Hf Hf Hf Hf Hf Hf Hf Hf Hf O O O O O Hf O O O Hf O O Hf O O O O O O O O O O O O O Hf O O Hf O O O O O Hf O O O O O O Eu O O Eu U O O O Eu O O O O Eu O U Eu Eu O O O O", "tags": "00000110011001011111111110001000100000011011111001110100100101001111111022111212111212111222212111111221221221112122111222122212221122221112211211111111111111111111111", "positions_angstrom": [[9.438, 1.567, 7.533], [3.667, 6.087, 7.692], [10.252, 8.343, 5.912], [7.912, 2.169, 7.686], [0.241, 3.894, 8.814], [3.532, 6.883, 16.004], [9.631, 0.446, 16.091], [0.986, 3.529, 7.441], [6.335, 0.138, 7.447], [5.435, 9.501, 13.855], [7.349, 7.641, 9.992], [3.45, 8.221, 9.216], [4.907, 9.695, 5.555], [1.741, 10.271, 9.734], [9.073, 8.654, 8.412], [1.759, 1.46, 13.366], [2.214, 5.374, 11.908], [7.783, -0.01, 10.64], [1.298, 5.558, 10.542], [5.686, 7.731, 12.047], [2.098, 7.23, 16.808], [6.241, 6.855, 10.809], [8.413, 10.003, 16.634], [3.85, 5.095, 11.774], [10.379, 5.065, 9.885], [6.342, 1.71, 7.802], [2.511, 9.424, 8.625], [1.383, 8.343, 6.116], [9.581, 8.406, 10.907], [2.467, 2.821, 7.563], [5.47, 8.047, 7.496], [5.261, 2.635, 6.986], [6.886, 5.472, 11.39], [9.355, 0.16, 6.752], [1.267, 4.969, 6.766], [10.402, 2.577, 6.677], [9.43, 6.233, 9.152], [3.481, 10.419, 5.967], [10.253, 1.352, 8.927], [9.002, 8.477, 16.433], [5.2, 6.387, 9.689], [2.72, 5.62, 6.446], [4.853, 9.155, 12.405], [9.389, 4.536, 11.09], [5.965, 1.628, 9.398], [4.911, 7.395, 16.677], [2.109, 2.465, 12.213], [7.583, 8.795, 6.167], [6.082, 9.27, 6.632], [6.354, 0.74, 10.723], [2.344, 8.1, 13.479], [8.917, 7.687, 9.639], [2.229, 6.995, 5.682], [1.443, 2.156, 10.769], [9.071, 9.065, 6.823], [2.196, 9.582, 5.397], [3.748, 2.446, 11.941], [1.453, 8.596, 7.722], [3.56, 4.339, 5.779], [7.581, 3.848, 13.069], [3.37, 10.364, 7.608], [3.339, 5.319, 15.694], [4.518, 7.212, 8.505], [3.714, 2.834, 6.466], [10.221, 0.341, 11.395], [1.69, 4.001, 12.62], [8.99, 9.804, 11.571], [8.296, 5.023, 12.181], [3.252, 8.908, 12.378], [0.644, 0.881, 10.192], [5.212, 10.182, 11.183], [3.457, 1.497, 5.536], [0.236, 9.401, 22.162], [3.74, 1.627, 22.37], [10.077, 3.782, 15.128], [8.233, -0.102, 18.201], [5.579, 9.974, 18.398], [7.239, 0.155, 23.75], [5.391, 3.016, 20.527], [7.235, 9.4, 22.163], [4.934, 3.59, 14.178], [1.99, 5.621, 20.518], [1.914, 3.034, 20.339], [5.487, 6.561, 24.181], [7.057, 4.268, 19.913], [3.738, 0.153, 23.749], [9.121, 1.666, 19.08], [7.194, 9.486, 19.939], [2.059, 7.028, 19.061], [1.987, 7.992, 22.646], [8.988, 2.745, 22.666], [8.986, 4.119, 24.135], [1.989, 1.305, 24.186], [9.102, 6.95, 18.377], [5.488, 7.991, 22.646], [0.036, 9.518, 20.143], [2.0, 1.888, 18.31], [5.319, 1.566, 18.937], [5.414, 6.869, 18.728], [3.708, 4.394, 20.108], [4.05, 9.582, 20.118], [7.237, 5.411, 23.76], [3.737, 5.412, 23.76], [5.598, 8.188, 20.498], [8.987, 6.56, 24.181], [5.486, 9.366, 24.113], [5.455, 5.552, 20.348], [1.985, 4.119, 24.135], [5.488, 2.743, 22.667], [1.983, 3.004, 16.595], [3.587, 5.69, 18.507], [0.492, 0.597, 19.012], [0.237, 5.411, 23.759], [3.713, 8.172, 18.774], [3.735, 4.151, 22.181], [0.238, 0.155, 23.749], [8.878, 0.277, 20.502], [6.338, 5.046, 18.104], [2.03, 0.392, 16.696], [0.236, 4.153, 22.179], [5.487, 4.12, 24.134], [7.238, 4.153, 22.18], [1.926, 8.551, 20.518], [0.238, 1.63, 22.37], [8.99, 9.364, 24.114], [1.986, 6.561, 24.179], [5.708, 0.323, 20.569], [3.738, 6.875, 22.364], [0.236, 6.874, 22.362], [8.988, 7.99, 22.646], [8.789, 5.413, 19.658], [9.081, 3.047, 20.563], [1.989, 2.744, 22.666], [8.988, 1.303, 24.188], [7.237, 6.874, 22.363], [7.239, 1.629, 22.372], [0.078, 3.039, 18.427], [7.23, 2.471, 18.806], [0.248, 4.347, 20.047], [5.49, 1.304, 24.188], [1.988, 9.366, 24.114], [0.543, 5.703, 18.51], [8.986, 8.206, 20.414], [3.733, 9.4, 22.161], [8.77, 6.099, 13.279], [0.769, 9.092, 16.331], [3.436, 7.815, 14.672], [3.343, 0.708, 19.275], [7.326, 8.229, 14.349], [8.263, 4.753, 15.17], [3.843, 3.085, 18.533], [9.311, 5.896, 16.629], [1.935, 6.663, 12.823], [4.938, 3.896, 16.593], [0.272, 8.235, 18.514], [5.06, 1.622, 16.881], [7.266, 7.745, 18.552], [8.464, 9.497, 13.025], [1.081, 4.975, 16.471], [6.365, 1.95, 11.828], [5.341, 3.61, 12.365], [4.837, 10.064, 16.27], [0.747, 1.752, 15.225], [7.032, 9.947, 15.817], [1.109, 8.832, 14.163], [6.794, 6.013, 15.104], [7.165, 3.391, 15.922]]}, "run_times": ["melt and quench of 2 cells with the learned potential PET-MAD, 64 runs (167 atoms): 3,577 to 6,317 s each on 4 vCPUs (AMD EPYC, Intel Xeon).", "r²SCAN relaxation in VASP, 128 runs (167 atoms): 1,064 to 16,756 s each on 16 vCPUs (AMD EPYC, Intel Xeon).", "HSE06 single point in VASP, 4 runs (167 atoms): 1,799 to 2,546 s each on 16 vCPUs (AMD EPYC)."]}